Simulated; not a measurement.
{"series": "Capture at the levels of B_Ga–Mn_Ga in wurtzite GaN", "what_changes": "the charge", "about": "These values are gathered from the members' own records, and the series may have further members that aren't given here. A pair of members is compared in the methods that have both. The methods disagree on it if two put it in opposite orders, each by more than any stated margin, and it's otherwise too close to tell if one is within that margin. Signs are counted likewise. A percentage is null where the mean size is within the margin. Agreement between methods doesn't show that they're right.", "quantities": [{"quantity": "the level above the valence band, in eV", "methods_and_checks": ["DFT, in supercells of 120 to 224 sites, with the screened hybrid HSE06, r²SCAN with 1/ε∞ of exact exchange (DD-r²SCAN), the middle-range hybrid HISS and plain r²SCAN. Each has its own band edges and its own curves, along the line between the two charges' minima. A small v is a vacancy. HSE06's levels passed their lab check, missing 55 measured ones, mostly in Si, Ge and GaN, by 0.13 eV on average (10% of the gap), while HISS's and r²SCAN's failed it. HSE06's differences within a host missed by 0.14 eV, nearly their own mean size, its only three in oxides were about 0.4 eV too shallow, and no gate oxide or silicon nitride was checked."], "members": [{"member": "(+2/+1)", "note": "Its own record has further notes.", "HSE06": 0.67, "DD-r²SCAN": 0.88, "HISS": 0.81}, {"member": "(+1/0)", "HSE06": 0.88, "DD-r²SCAN": 1.05, "HISS": 0.88, "r²SCAN": 0.8}, {"member": "(0/-1)", "HSE06": 1.66, "DD-r²SCAN": 1.79, "HISS": 1.71}]}, {"quantity": "the mean of the two charges' relaxation energies, in eV", "methods_and_checks": ["DFT, in supercells of 120 to 224 sites, with the screened hybrid HSE06, r²SCAN with 1/ε∞ of exact exchange (DD-r²SCAN), the middle-range hybrid HISS and plain r²SCAN. Each has its own band edges and its own curves, along the line between the two charges' minima. A small v is a vacancy. These missed their lab check: 20 in HSE06, mostly in GaN, were too large by 0.17 eV on average (53% of their mean), as an offset and not a factor, though changes within a host were good to 28%."], "members": [{"member": "(+2/+1)", "note": "Its own record has further notes.", "HSE06": 0.98, "DD-r²SCAN": 0.98, "r²SCAN": 0.9}, {"member": "(+1/0)", "HSE06": 0.64, "DD-r²SCAN": 0.63, "HISS": 0.64, "r²SCAN": 0.59}, {"member": "(0/-1)", "HISS": 0.76, "r²SCAN": 0.59}]}, {"quantity": "the classical barrier to capturing an electron, in eV, where the level is in the gap and the curves give one under 2.5", "methods_and_checks": ["DFT, in supercells of 120 to 224 sites, with the screened hybrid HSE06, r²SCAN with 1/ε∞ of exact exchange (DD-r²SCAN), the middle-range hybrid HISS and plain r²SCAN. Each has its own band edges and its own curves, along the line between the two charges' minima. A small v is a vacancy. These missed their lab check: half of 16 in HSE06 were 0.12 to 2.3 eV where the measured activation energy is under 0.09, so a high one doesn't show that the real capture is slow."], "members": [{"member": "(+2/+1)", "note": "Its own record has further notes. HSE06's, DD-r²SCAN's, HISS's and r²SCAN's rest on an extended curve."}, {"member": "(+1/0)", "note": "HSE06's, DD-r²SCAN's, HISS's and r²SCAN's rest on an extended curve."}, {"member": "(0/-1)", "r²SCAN": 0.03}]}, {"quantity": "the classical barrier to capturing a hole, in eV, where the level is in the gap and the curves give one under 2.5", "methods_and_checks": ["DFT, in supercells of 120 to 224 sites, with the screened hybrid HSE06, r²SCAN with 1/ε∞ of exact exchange (DD-r²SCAN), the middle-range hybrid HISS and plain r²SCAN. Each has its own band edges and its own curves, along the line between the two charges' minima. A small v is a vacancy. These missed their lab check: half of 16 in HSE06 were 0.12 to 2.3 eV where the measured activation energy is under 0.09, so a high one doesn't show that the real capture is slow."], "members": [{"member": "(+2/+1)", "note": "Its own record has further notes.", "DD-r²SCAN": 0.04}, {"member": "(+1/0)", "note": "r²SCAN's rests on an extended curve.", "HSE06": 0.06, "HISS": 0.06, "r²SCAN": 0.04}, {"member": "(0/-1)", "note": "HSE06's, DD-r²SCAN's, HISS's and r²SCAN's rest on an extended curve."}]}]}